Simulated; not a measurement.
{"formula": "AuSn4", "space_group": "Ccce", "property": "relaxed structure and ground state", "method": {"name": "r²SCAN", "program": "VASP 6.6.1", "in_general": "The crystal is relaxed with density functional theory in VASP, a plane-wave PAW code, using r²SCAN, a meta-GGA functional, with spin. DFT starts from a learned potential's guess (PET-MAD or PET-OMat) where that lies near the starting structure, and from the starting structure too where the guess goes far. A few collinear magnetic orders are tried wherever a moment survives, and the relaxation keeps the starting symmetry unless such an order lowers it. All this is at 0 K, for perfectly ordered crystals, without zero-point energy, spin–orbit coupling, a Hubbard U or long-range dispersion forces. VASP gives the energies, forces and stresses, and our own optimiser moves the atoms and the cell, with the stress corrected for the finite cutoff.", "caveats": ["Grey tin, the reference for Sn, really lies about 0.02 eV per atom below white tin, the metal (Mehl et al., arXiv:2010.07168), and r²SCAN makes that 0.13. So a metal's formation energy can be about 0.1 eV too high for each Sn atom, as our fit to measured intermetallics also finds, with a wide scatter. That changes its energy above competing phases only as far as elemental Sn is one of those competing phases."]}, "notes": ["Grey tin, the reference for Sn, really lies about 0.02 eV per atom below white tin, the metal (Mehl et al., arXiv:2010.07168), and r²SCAN makes that 0.13. So a metal's formation energy can be about 0.1 eV too high for each Sn atom, as our fit to measured intermetallics also finds, with a wide scatter. That changes its energy above competing phases only as far as elemental Sn is one of those competing phases."], "structure": {"origin_choice": 2, "cell": {"a": 6.548, "b": 11.929, "c": 6.543}, "sites": [["Au", "4a", 0, 0.25, 0.25], ["Sn", "16i", 0.1656, 0.1191, 0.5842]], "relaxed_in": "r²SCAN", "starting_structure": "a calculated one from the Materials Project", "before_relaxation": {"space_group": "Ccce", "origin_choice": 2, "cell": {"a": 6.494, "b": 11.966, "c": 6.567}, "sites": [["Au", "4a", 0, 0.25, 0.25], ["Sn", "16i", 0.1645, 0.119, 0.5827]]}}, "values": {"volume_Å3_per_atom": 25.55, "density_g_per_cm3": 8.73, "formation_energy_eV_per_atom": 0.027, "cohesive_energy_eV_per_atom": 3.23, "band_gap_eV": 0.0, "magnetic_order": "none"}, "measured": ["Measured at an unlisted temperature, in space group Aea2: a = 6.512 Å, b = 6.516 Å and c = 11.707 Å (Journal of the Less Common Metals, 1984; COD 1510307). The relaxed volume is 2.9% larger. The relaxed crystal is more symmetric than the measured one: its cell's shape differs by strains of up to 0.9%, and its atoms are displaced by up to 0.09 Å."], "notes_on_the_results": {"notes": ["Relaxed AuSn₄: space group Ccce, 10 atoms in the primitive cell, 25.55 Å³ per atom, 8.73 g/cm³", "Neighbours: Au has 8 Sn at 2.90 Å [square antiprism]. Sn has 2 Au at 2.90 Å and 7 Sn (2 at 3.05 to 3.07 and 5 at 3.45 to 3.49 Å).", "Formation energy: 0.027 eV per atom, from fcc Au (space group Fm-3m) and grey Sn (space group Fd-3m).", "Cohesive energy: 3.23 eV per atom, from free atoms. The elements' own are Au 3.39, Sn 3.22. These all leave out spin–orbit coupling, which usually lowers a free atom's energy more than a bound one's, and so would probably lower the crystal's cohesive energy by up to about 0.24 eV per atom.", "Magnetism: no moments survive from a start with parallel spins.", "Band gap (r²SCAN): none, so it is a metal. The density of states at the Fermi level, averaged over about 0.1 eV, is 0.40 per eV per atom."]}, "run_times": {"this_calculation": ["The learned potential PET-MAD, first guess at the structure, which DFT may not use (10 atoms): 12 s on 4 vCPUs (AMD EPYC).", "VASP, r²SCAN single point (10 atoms, 3×3×3 k-mesh, spin-polarised, light settings): 4.0 min on 4 vCPUs (Intel Xeon).", "VASP, r²SCAN single point (10 atoms, 200 k-points): 4.8 min on 16 vCPUs (AMD EPYC).", "The learned potential PET-OMat, finite-difference Hessian to precondition DFT's relaxation, 2 runs (10 atoms): 13 to 14 s each on 4 vCPUs (AMD EPYC).", "VASP, r²SCAN relaxation, 2 runs (10 atoms): 7.9 min (96 k-points, 3 steps) and 9.0 min (200 k-points, 4 steps) on 16 vCPUs (AMD EPYC).", "VASP, r²SCAN single point with band energies (10 atoms, 180 k-points, bands at 100 k-points): 12 min on 16 vCPUs (AMD EPYC).", "Together these used 9.4 vCPU-hours."]}}